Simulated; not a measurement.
{"formula": "KInBr4", "space_group": "Pnna", "property": "phonon spectrum", "method": {"name": "harmonic phonons by finite displacements in r²SCAN+rVV10", "program": "The DFT code for the forces and phonopy 4.13 for the interpolation, with our own scripts for the force constants and sums", "known_error": "In our tests of r²SCAN on insulators without moments, the highest optical frequency at Γ, without any longitudinal shift, was typically 1.3% from the measured one (91 crystals) and the entropy at 298 K 1.2% (62), with nine in ten within about 6 and 4%, but one soft polar mode was 30% too low."}, "notes": ["The force constants are from frozen waves at 8 distinct wavevectors, on a superlattice that is at least 15 Å across.", "The LO–TO splitting is from Born charges and ε∞ found by perturbation theory with r²SCAN.", "The optical frequencies at Γ are without the shift of the longitudinal modes.", "The sums over the modes are given whether or not the crystal survives to each temperature, and leave out anharmonicity and thermal expansion.", "An instability between the calculated wavevectors could be missed, as could a weak one to a uniform strain.", "The Debye temperature is that of a Debye spectrum with the same mean frequency, and can lie far from the usual one, which rests on the sound waves.", "The dispersion's lines are in the reciprocal axes of the conventional cell, and run from Γ up to the wave that doubles the primitive cell. A point with * is interpolated, which is least sure for the lowest branches, and can make a real mode imaginary. At ζ = 0 the longitudinal modes have their shift for that direction.", "Wavevectors q are in the reciprocal axes of the conventional cell.", "The remaining notes are on the crystal's structure and ground state.", "The gap of a halide in r²SCAN+rVV10 is typically 25 to 35% too narrow, by our tests."], "structure": {"cell": {"a": 7.864, "b": 10.199, "c": 10.325}, "sites": [["K", "4d", 0.177, 0.25, 0.25], ["In", "4c", 0.25, 0, 0.6793], ["Br", "8e", 0.0049, 0.546, 0.3208], ["Br", "8e", 0.1521, 0.6923, 0.9549]], "relaxed_in": "r²SCAN+rVV10", "starting_structure": "a measured one from the Crystallography Open Database"}, "values": {"has_imaginary_modes": false, "highest_frequency_cm-1": 252, "optical_frequencies_at_gamma_cm-1": [22, 23, 28, 29, 31, 32, 33, 34, 37, 41, 42, 43, 44, 47, 49, 49, 49, 50, 50, 54, 55, 57, 59, 63, 63, 64, 64, 65, 68, 69, 71, 73, 74, 78, 79, 80, 80, 81, 89, 92, 96, 99, 106, 108, 110, 112, 113, 117, 117, 117, 119, 120, 120, 191, 192, 194, 194, 216, 218, 220, 224, 225, 226, 229, 238, 240, 242, 243, 247], "highest_longitudinal_frequency_at_gamma_cm-1": 252, "frequencies_at_zone_boundary_cm-1": {"q = (0, 0, 1/2)": [13, 13, 19, 19, 25, 25, 32, 32, 36, 36, 37, 37, 39, 39, 43, 43, 47, 47, 50, 50, 51, 51, 52, 52, 57, 57, 62, 62, 63, 63, 67, 67, 75, 75, 77, 77, 77, 77, 78, 78, 81, 81, 89, 89, 107, 107, 114, 114, 114, 114, 118, 118, 118, 118, 120, 120, 192, 192, 193, 193, 216, 216, 224, 224, 227, 227, 240, 240, 241, 241, 244, 244], "q = (0, 1/2, 0)": [18, 18, 21, 21, 29, 29, 32, 32, 32, 32, 35, 35, 38, 38, 39, 39, 43, 43, 50, 50, 52, 52, 53, 53, 62, 62, 63, 63, 67, 67, 67, 67, 72, 72, 73, 73, 75, 75, 76, 76, 88, 88, 94, 94, 104, 104, 110, 110, 115, 115, 118, 118, 119, 119, 122, 122, 192, 192, 193, 193, 219, 219, 224, 224, 227, 227, 231, 231, 243, 243, 248, 248], "q = (1/2, 0, 0)": [18, 18, 28, 28, 28, 28, 33, 33, 38, 38, 39, 39, 41, 41, 44, 44, 45, 45, 47, 47, 51, 51, 52, 52, 54, 54, 62, 62, 67, 67, 69, 69, 71, 71, 74, 74, 80, 80, 85, 85, 87, 87, 92, 92, 104, 104, 106, 106, 111, 111, 114, 114, 117, 117, 129, 129, 192, 192, 192, 192, 221, 221, 222, 222, 230, 230, 230, 230, 242, 242, 251, 251], "q = (0, 1/2, 1/2)": [20, 20, 24, 24, 27, 27, 27, 27, 33, 33, 35, 35, 38, 38, 44, 44, 47, 47, 47, 47, 50, 50, 52, 52, 62, 62, 62, 62, 66, 66, 69, 69, 73, 73, 73, 73, 75, 75, 76, 76, 86, 86, 89, 89, 107, 107, 111, 111, 116, 116, 117, 117, 120, 120, 122, 122, 192, 192, 193, 193, 217, 217, 221, 221, 230, 230, 234, 234, 241, 241, 248, 248], "q = (1/2, 0, 1/2)": [22, 22, 26, 26, 31, 31, 32, 32, 37, 37, 38, 38, 41, 41, 42, 42, 45, 45, 47, 47, 50, 50, 51, 51, 54, 54, 62, 62, 68, 68, 68, 68, 73, 73, 73, 73, 80, 80, 84, 84, 90, 90, 91, 91, 106, 106, 106, 106, 110, 110, 114, 114, 118, 118, 126, 126, 192, 192, 192, 192, 222, 222, 223, 223, 225, 225, 231, 231, 242, 242, 250, 250], "q = (1/2, 1/2, 1/2)": [24, 24, 25, 25, 30, 30, 30, 30, 34, 34, 36, 36, 39, 39, 44, 44, 46, 46, 49, 49, 51, 51, 54, 54, 58, 58, 60, 60, 64, 64, 70, 70, 74, 74, 75, 75, 79, 79, 81, 81, 87, 87, 91, 91, 106, 106, 108, 108, 112, 112, 113, 113, 119, 119, 122, 122, 191, 191, 194, 194, 220, 220, 224, 224, 225, 225, 234, 234, 242, 242, 249, 249], "q = (1/2, 1/2, 0)": [26, 26, 26, 26, 28, 28, 28, 28, 33, 33, 33, 33, 45, 45, 45, 45, 50, 50, 50, 50, 53, 53, 53, 53, 60, 60, 60, 60, 66, 66, 66, 66, 75, 75, 75, 75, 78, 78, 78, 78, 90, 90, 90, 90, 105, 105, 105, 105, 112, 112, 112, 112, 122, 122, 122, 122, 192, 192, 192, 192, 223, 223, 223, 223, 227, 227, 227, 227, 247, 247, 247, 247]}, "dispersion_cm-1": {"(ζ, 0, 0)": {"ζ = 0": [0, 0, 0, 22, 23, 28, 29, 31, 33, 34, 34, 37, 41, 42, 43, 44, 47, 49, 49, 49, 50, 50, 55, 56, 57, 59, 63, 63, 64, 64, 65, 68, 69, 71, 74, 74, 78, 79, 80, 80, 81, 89, 93, 96, 99, 106, 108, 110, 112, 113, 117, 117, 119, 120, 120, 134, 191, 192, 194, 194, 216, 218, 220, 225, 226, 229, 234, 238, 240, 242, 247, 252], "ζ = 1/4*": [8, 16, 25, 25, 26, 28, 32, 33, 34, 35, 37, 37, 39, 41, 43, 44, 45, 47, 47, 49, 49, 50, 52, 55, 55, 58, 61, 64, 66, 66, 67, 70, 72, 72, 73, 75, 76, 80, 81, 81, 85, 89, 93, 95, 100, 105, 108, 108, 112, 112, 115, 116, 116, 119, 124, 133, 191, 192, 193, 193, 218, 219, 221, 224, 226, 229, 232, 236, 240, 242, 248, 252], "ζ = 1/2": [18, 18, 28, 28, 28, 28, 33, 33, 38, 38, 39, 39, 41, 41, 44, 44, 45, 45, 47, 47, 51, 51, 52, 52, 54, 54, 62, 62, 67, 67, 69, 69, 71, 71, 74, 74, 80, 80, 85, 85, 87, 87, 92, 92, 104, 104, 106, 106, 111, 111, 114, 114, 117, 117, 129, 129, 192, 192, 192, 192, 221, 221, 222, 222, 230, 230, 230, 230, 242, 242, 251, 251]}, "(0, ζ, 0)": {"ζ = 0": [0, 0, 0, 22, 23, 28, 29, 32, 32, 33, 34, 37, 41, 42, 43, 44, 49, 49, 49, 50, 50, 50, 54, 55, 58, 59, 63, 63, 64, 64, 65, 68, 69, 71, 73, 74, 78, 79, 80, 81, 81, 89, 92, 96, 104, 106, 108, 110, 112, 117, 117, 117, 119, 120, 120, 123, 191, 192, 194, 194, 218, 220, 224, 224, 225, 226, 229, 238, 240, 243, 247, 250], "ζ = 1/4*": [9, 12, 18, 23, 24, 27, 28, 29, 32, 34, 35, 37, 38, 40, 43, 44, 44, 48, 48, 50, 51, 51, 52, 58, 59, 60, 62, 63, 65, 66, 66, 68, 72, 72, 72, 72, 76, 77, 79, 79, 84, 91, 91, 96, 104, 105, 109, 110, 113, 117, 117, 118, 119, 120, 120, 123, 191, 192, 194, 194, 218, 220, 224, 224, 227, 227, 228, 236, 240, 246, 246, 249], "ζ = 1/2": [18, 18, 21, 21, 29, 29, 32, 32, 32, 32, 35, 35, 38, 38, 39, 39, 43, 43, 50, 50, 52, 52, 53, 53, 62, 62, 63, 63, 67, 67, 67, 67, 72, 72, 73, 73, 75, 75, 76, 76, 88, 88, 94, 94, 104, 104, 110, 110, 115, 115, 118, 118, 119, 119, 122, 122, 192, 192, 193, 193, 219, 219, 224, 224, 227, 227, 231, 231, 243, 243, 248, 248]}, "(0, 0, ζ)": {"ζ = 0": [0, 0, 0, 22, 23, 28, 29, 31, 32, 33, 34, 37, 41, 42, 43, 44, 47, 49, 49, 49, 50, 52, 54, 56, 57, 59, 63, 64, 64, 65, 66, 68, 69, 71, 73, 74, 78, 79, 80, 80, 81, 89, 92, 96, 99, 106, 108, 112, 113, 115, 117, 117, 119, 120, 120, 124, 191, 192, 194, 194, 216, 218, 220, 224, 225, 229, 238, 240, 242, 242, 243, 247], "ζ = 1/4*": [8, 9, 20, 21, 21, 25, 28, 32, 33, 34, 36, 39, 39, 41, 43, 44, 45, 47, 49, 51, 52, 52, 53, 57, 57, 58, 61, 63, 64, 65, 66, 68, 70, 73, 74, 75, 78, 79, 79, 79, 83, 84, 90, 92, 104, 108, 109, 113, 113, 115, 117, 117, 119, 119, 120, 123, 191, 192, 193, 194, 215, 218, 220, 225, 226, 228, 239, 240, 242, 242, 243, 246], "ζ = 1/2": [13, 13, 19, 19, 25, 25, 32, 32, 36, 36, 37, 37, 39, 39, 43, 43, 47, 47, 50, 50, 51, 51, 52, 52, 57, 57, 62, 62, 63, 63, 67, 67, 75, 75, 77, 77, 77, 77, 78, 78, 81, 81, 89, 89, 107, 107, 114, 114, 114, 114, 118, 118, 118, 118, 120, 120, 192, 192, 193, 193, 216, 216, 224, 224, 227, 227, 240, 240, 241, 241, 244, 244]}}, "density_of_states": {"bin_width_cm-1": 20, "percent_of_modes": [2, 16, 19, 18, 7, 14, 3, 0, 0, 6, 2, 9, 5]}, "mean_frequency_cm-1": 101, "mean_frequency_by_element_cm-1": {"K": 101, "In": 133, "Br": 94}, "debye_temperature_of_the_mean_frequency_K": 195, "widest_gap_cm-1": 57, "branch_groups": [{"branches": 56, "range_cm-1": [0, 134], "kinetic_energy_percent": {"Br": 67, "K": 21, "In": 12}}, {"branches": 4, "range_cm-1": [191, 194], "kinetic_energy_percent": {"Br": 99}}, {"branches": 12, "range_cm-1": [215, 252], "kinetic_energy_percent": {"Br": 54, "In": 45}}], "zero_point_energy_meV_per_atom": 18.9, "vibrational_free_energy_meV_per_atom": {"50 K": 16, "100 K": 7, "200 K": -27, "298 K": -73, "600 K": -257, "1000 K": -561}, "vibrational_entropy_J_per_K_mol_atoms": {"50 K": 12.2, "100 K": 24.4, "200 K": 39.7, "298 K": 49.3, "600 K": 66.4, "1000 K": 79.1}, "isochoric_heat_capacity_J_per_K_mol_atoms": {"50 K": 14.5, "100 K": 20.3, "200 K": 23.5, "298 K": 24.2, "600 K": 24.8, "1000 K": 24.9}, "isochoric_specific_heat_at_298_K_J_per_g_K": 0.307, "mean_on_site_force_constant_N_per_m": {"K": 25, "In": 178, "Br": 64}, "rms_displacement_along_one_axis_at_298_K_Å": {"K": 0.192, "In": 0.173, "Br": 0.206}, "rms_displacement_along_one_axis_at_0_K_Å": {"K": 0.071, "In": 0.048, "Br": 0.061}, "rms_displacement_by_axis_at_298_K_Å": {"K": {"a": 0.174, "b": 0.196, "c": 0.205}, "In": {"a": 0.158, "b": 0.184, "c": 0.177}, "Br": {"a": 0.194, "b": 0.215, "c": 0.209}}}, "ground_state": {"method": "r²SCAN+rVV10", "program": "dft", "energy_above_hull_meV_per_atom": 0, "magnetic_order": "none"}, "notes_on_the_results": {"notes": ["The zone's boundary is listed only where a wave doubles the cell. The softest mode there has 67% of its kinetic energy on Br and 26% on In."]}, "run_times": {"this_property": ["r²SCAN+rVV10 single point, 88 runs: from 15 s (24 atoms, 32 k-points) to 45 s (48 atoms, 16 k-points) on 16 vCPUs (AMD EPYC), summing to 43 min.", "r²SCAN DFPT permittivity and Born charges with their ground state (24 atoms, 3×3×3 k-mesh, further k-points of its own for the field's response): 29 s on 16 vCPUs (AMD EPYC).", "phonopy, phonon spectrum and thermal properties from given force constants (24 atoms): 5 s on 4 vCPUs (AMD EPYC).", "phonopy, phonon density of states from given force constants (24 atoms): 3 s on 4 vCPUs (AMD EPYC).", "phonopy, phonon dispersion from given force constants (24 atoms): 2 s on 4 vCPUs (AMD EPYC).", "Together these used 12 vCPU-hours."]}}